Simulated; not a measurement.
{"formula": "YbPdTl", "space_group": "P-62m", "property": "electric field gradients and quadrupole couplings", "method": {"name": "r²SCAN", "program": "our DFT code", "known_error": "In our tests on 74 crystals, 83 quadrupole couplings of various elements lay typically 10% from the measured ones, and within 25% four times in five, though small ones can be far off."}, "notes": ["The gradients are for atoms at rest. Vzz is the tensor's principal value of largest size. A coupling is the size of eQVzz/h, for the isotope's tabulated quadrupole moment Q (Stone, IAEA, INDC(NDS)-0833, 2021). A site's number counts its element's sites in the structure's order.", "Spin–orbit coupling is left out, which can move the gradients at and beside Yb and Tl. In our tests it moved some heavy elements' by next to nothing, and Bi's in Bi₂Se₃ by over half.", "We haven't compared a gradient at Tl with measurement, so the known error doesn't cover it.", "The remaining notes are on the crystal's structure and ground state.", "r²SCAN binds trivalent Yb too weakly, by about 0.6 eV for each Yb atom beyond its usual error, and divalent YbCl₂ by 0.4, in our tests against measurement. It also puts Yb's filled 4f levels too high, which narrows the gap of a compound of divalent Yb or closes it."], "caution": "Some of these results are doubtful; see the notes after them.", "values": {"sites": {"Yb": {"Vzz_1e21_V_per_m2": null}, "Pd1": {"Vzz_1e21_V_per_m2": 2.83, "asymmetry": 0.0, "Vzz_axis": "along c", "isotope": "105Pd", "quadrupole_coupling_size_MHz": 45.2, "highest_NQR_line_MHz": 13.6}, "Pd2": {"Vzz_1e21_V_per_m2": 10.0, "asymmetry": 0.0, "Vzz_axis": "along c", "isotope": "105Pd", "quadrupole_coupling_size_MHz": 160, "highest_NQR_line_MHz": 47.9}, "Tl": {"Vzz_1e21_V_per_m2": 6.95, "asymmetry": 0.55}}}, "structure": {"cell": {"a": 7.75, "c": 3.866}, "sites": [["Yb", "3f", 0.4004, 0, 0], ["Pd", "1a", 0, 0, 0], ["Pd", "2d", "1/3", "2/3", 0.5], ["Tl", "3g", 0.7325, 0, 0.5]], "relaxed_in": "r²SCAN", "starting_structure": "a measured one from the Crystallography Open Database"}, "ground_state": {"method": "r²SCAN", "program": "our DFT code", "energy_above_hull_meV_per_atom": 0, "magnetic_order": "none"}, "notes_on_the_results": {"notes": ["In 10²¹ V/m², Vzz comes out as +2.69 (asymmetry 0.64) at Yb. That isn't given as a value, since the f shell may be partly filled, and this calculation can't be relied on for which of its orbitals are filled.", "By Löwdin's projections, Pd1's d orbitals hold 9.35 electrons, and dxy + dx²−y² − (dxz + dyz)/2 − dz² is +0.05, with z along the axis of Vzz; Pd2's d orbitals hold 9.38 electrons, and dxy + dx²−y² − (dxz + dyz)/2 − dz² is −0.03, with z along the axis of Vzz. These counts move charge from anions to cations, so they compare only between sites with like neighbours, and to about 0.03 electron. A positive imbalance makes Vzz more positive, but uneven p orbitals, which aren't counted, often outweigh it.", "The gradient at Pd1 and Pd2 is what is left of large parts that cancel. In our repeats of gradients over 0.3 × 10²¹ V/m² that passed our other checks, our DFT code's and VASP's sizes differed by over a quarter at 3 of 36 sites of Pd and 12 of 55 of Pt.", "At Tl, a coarser mesh of k-points may change the gradient by up to a quarter, or by 0.04 × 10²¹ V/m² where it is small.", "The remaining notes are on the crystal's structure and ground state.", "Learned potentials relaxed some other structures of this formula and put them higher, and DFT didn't calculate them, so one may still be lower.", "Spin–orbit coupling takes the ground state's density of states at the Fermi level from 0.82 to 1.55 per eV per atom. So large a change may come from a sharp peak, and is then unreliable."]}, "run_times": {"this_property": ["Our DFT code, r²SCAN single point with electric field gradients (9 atoms, 2,541 k-points): 46 s on 16 vCPUs (AMD EPYC).", "Our DFT code, r²SCAN single point with electric field gradients (9 atoms, 1,088 k-points): 66 s on 4 vCPUs (AMD EPYC).", "Our DFT code, r²SCAN single point (9 atoms, 637 k-points): 48 s on 4 vCPUs (AMD EPYC).", "Together these used 20 vCPU-minutes."]}}